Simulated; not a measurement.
{"series": "H at one Zn vacancy (at Zn55, a vacancy of Zn) in a stack of amorphous Al₂O₃ on ZnO(11-20), by the number of passivating atoms", "what_changes": "the number of passivating atoms", "about": "These values are gathered from the members' own records, and the series may have further members that aren't given here. A pair of members is compared in the methods that have both. The methods disagree on it if two put it in opposite orders, each by more than any stated margin, and it's otherwise too close to tell if one is within that margin. Signs are counted likewise. A percentage is null where the mean size is within the margin. Agreement between methods doesn't show that they're right.", "quantities": [{"quantity": "the binding energy against the free atoms or radicals, in eV, with the Fermi level at mid-gap in ZnO", "methods_and_checks": ["Plane-wave PAW DFT, with waves that fade out about a cutoff of 510 eV and end at 561, the one k-point (¼, ¼, ¼) and 0.01 eV of Gaussian smearing. The meta-GGA r²SCAN and the screened hybrid HSE06 each relaxed all the atoms, at a fixed lattice. The learned potential PET-MAD proposed the forms. Each defect is in its lowest held charge, and a group such as OH is whole unless a note says otherwise. A layer's band edges are calculated apart, in the same functional on a k-mesh, and lined up by the potential at its inner atoms. They are the bulk material's, and lack a thin layer's confinement, though a monolayer's are those of the lone sheet. A crystal's have r²SCAN's shift from spin–orbit coupling, which nothing else has, and a glass's lie in the tails of its bands. Against 10 measured activation energies of H₂'s reaction with dangling bonds and of the H's loss, with zero-point terms, HSE06 was 0.35 eV off on average (16% of their size). That missed our marks, but beat predicting no change between like cases. The others' mean misses were: HISS 0.36 eV (17%), r²SCAN 0.39 eV (18%). At the Si and Ge of a channel, its barriers counted from H₂ in the gas were on average 0.33 eV too low (21%), and its energies to free an H atom 0.48 eV too high (18%). Some of the measured barriers count from H₂ dissolved in the oxide, which could move that first error by 0.1 eV (6%) either way. Those are all in Si, SiGe, SiC or SiO₂, and no other material's, passivant's or step's energy was checked. r²SCAN's anharmonic X–H stretches were on average 2.6% from 12 measured ones, some of them on free surfaces. That failed our check, as it did no better between like cases than predicting no change. Against 10 measured levels of dangling bonds at Si and SiC under SiO₂, HSE06 was 0.58 eV off on average (28% of the gap). That failed our check, as it did no better between like cases than predicting no change. On Si its +1/0 levels were on average 0.31 eV too low (28%), and its 0/−1 levels 0.13 eV too high (12%). On SiC those of a C adatom over a second-layer C, which may not be the measured centre, were 2.01 eV too high (62%). Against 46 measured levels of main-group defects in bulk crystals, placed in the middle of such stacks' channels, HSE06 gave a value for 43, and was 0.13 eV off on average (7% of the gap). That missed our marks, but beat predicting no change between like cases. Against 24 measured levels of transition metals placed likewise, HSE06 was 0.18 eV off on average (13% of the gap). That passed our check. Against 9 measured levels in insulators, which are less surely assigned, HSE06 gave a value for 7, and was 0.54 eV off on average (8% of the insulator's calculated gap), mostly too low. That missed our marks, but beat predicting no change between like cases. Against 36 measured valence offsets at insulators, HSE06 was 0.73 eV off on average (36% of their size), mostly too low. That missed our marks, but beat predicting no change between like cases. HSE06's isotropic hyperfine couplings were a median of 22% from 9 measured ones. That missed our marks, but beat predicting no change between like cases. For amorphous Al₂O₃ on ZnO(11-20), the HSE06 barrier for holes from ZnO into amorphous Al₂O₃, as a mean over its interfaces, is 0.93 eV (85%) under the median of 2 laboratories' measurements. On amorphous Al₂O₃ on ZnO(11-20): The disorder of so small a cell leaves a built-in field of about 0.7 V/nm in the film, in HSE06, which shifts its levels with depth."], "members": [{"member": "H", "note": "At mid-gap HSE06 has the charge −1 when bare, and −1 with the passivant. Bare: In HSE06's charge +2 a neighbouring O has moved into the vacant site and left its own, which makes another defect. So a level between such a charge and another joins two different defects. With the passivant: In HSE06's charge +3 a neighbouring O has moved into the vacant site and left its own, which makes another defect. So a level between such a charge and another joins two different defects. With the passivant: In charge 0 the atoms ended in different forms in HSE06 and r²SCAN, so part of their difference is one of structure.", "HSE06": 5.19, "HISS": 5.41, "r²SCAN": 4.95}, {"member": "2 H", "note": "At mid-gap HSE06 has the charge −1 when bare, and 0 with the passivant. Bare: In HSE06's charge +2 a neighbouring O has moved into the vacant site and left its own, which makes another defect. So a level between such a charge and another joins two different defects.", "HSE06": 10.11, "HISS": 10.46, "r²SCAN": 9.56}], "agreement": {"margin": 0.05, "all methods": {"on_each_member's_sign": {"agree": 2, "disagree": 0}, "on_each_pair's_order": {"agree": 1, "disagree": 0}}, "HISS against HSE06": {"on_each_member's_sign": {"agree": 2, "disagree": 0}, "on_each_pair's_order": {"agree": 1, "disagree": 0}, "mean_difference": 0.285, "mean_absolute_difference_as_percent_of_the_mean_size": 3.7, "mean_absolute_difference_in_changes_between_members_as_percent_of_their_mean_size": 2.6}, "r²SCAN against HSE06": {"on_each_member's_sign": {"agree": 2, "disagree": 0}, "on_each_pair's_order": {"agree": 1, "disagree": 0}, "mean_difference": -0.395, "mean_absolute_difference_as_percent_of_the_mean_size": 5.2, "mean_absolute_difference_in_changes_between_members_as_percent_of_their_mean_size": 6.3}}}, {"quantity": "the energy that passivation takes up, in eV, with atoms exchanged with their elements and the Fermi level at mid-gap in ZnO", "methods_and_checks": ["Plane-wave PAW DFT, with waves that fade out about a cutoff of 510 eV and end at 561, the one k-point (¼, ¼, ¼) and 0.01 eV of Gaussian smearing. The meta-GGA r²SCAN and the screened hybrid HSE06 each relaxed all the atoms, at a fixed lattice. The learned potential PET-MAD proposed the forms. Each defect is in its lowest held charge, and a group such as OH is whole unless a note says otherwise. A layer's band edges are calculated apart, in the same functional on a k-mesh, and lined up by the potential at its inner atoms. They are the bulk material's, and lack a thin layer's confinement, though a monolayer's are those of the lone sheet. A crystal's have r²SCAN's shift from spin–orbit coupling, which nothing else has, and a glass's lie in the tails of its bands. Against 10 measured activation energies of H₂'s reaction with dangling bonds and of the H's loss, with zero-point terms, HSE06 was 0.35 eV off on average (16% of their size). That missed our marks, but beat predicting no change between like cases. The others' mean misses were: HISS 0.36 eV (17%), r²SCAN 0.39 eV (18%). At the Si and Ge of a channel, its barriers counted from H₂ in the gas were on average 0.33 eV too low (21%), and its energies to free an H atom 0.48 eV too high (18%). Some of the measured barriers count from H₂ dissolved in the oxide, which could move that first error by 0.1 eV (6%) either way. Those are all in Si, SiGe, SiC or SiO₂, and no other material's, passivant's or step's energy was checked. r²SCAN's anharmonic X–H stretches were on average 2.6% from 12 measured ones, some of them on free surfaces. That failed our check, as it did no better between like cases than predicting no change. Against 10 measured levels of dangling bonds at Si and SiC under SiO₂, HSE06 was 0.58 eV off on average (28% of the gap). That failed our check, as it did no better between like cases than predicting no change. On Si its +1/0 levels were on average 0.31 eV too low (28%), and its 0/−1 levels 0.13 eV too high (12%). On SiC those of a C adatom over a second-layer C, which may not be the measured centre, were 2.01 eV too high (62%). Against 46 measured levels of main-group defects in bulk crystals, placed in the middle of such stacks' channels, HSE06 gave a value for 43, and was 0.13 eV off on average (7% of the gap). That missed our marks, but beat predicting no change between like cases. Against 24 measured levels of transition metals placed likewise, HSE06 was 0.18 eV off on average (13% of the gap). That passed our check. Against 9 measured levels in insulators, which are less surely assigned, HSE06 gave a value for 7, and was 0.54 eV off on average (8% of the insulator's calculated gap), mostly too low. That missed our marks, but beat predicting no change between like cases. Against 36 measured valence offsets at insulators, HSE06 was 0.73 eV off on average (36% of their size), mostly too low. That missed our marks, but beat predicting no change between like cases. HSE06's isotropic hyperfine couplings were a median of 22% from 9 measured ones. That missed our marks, but beat predicting no change between like cases. For amorphous Al₂O₃ on ZnO(11-20), the HSE06 barrier for holes from ZnO into amorphous Al₂O₃, as a mean over its interfaces, is 0.93 eV (85%) under the median of 2 laboratories' measurements. On amorphous Al₂O₃ on ZnO(11-20): The disorder of so small a cell leaves a built-in field of about 0.7 V/nm in the film, in HSE06, which shifts its levels with depth."], "members": [{"member": "H", "note": "At mid-gap HSE06 has the charge −1 when bare, and −1 with the passivant. Bare: In HSE06's charge +2 a neighbouring O has moved into the vacant site and left its own, which makes another defect. So a level between such a charge and another joins two different defects. With the passivant: In HSE06's charge +3 a neighbouring O has moved into the vacant site and left its own, which makes another defect. So a level between such a charge and another joins two different defects. With the passivant: In charge 0 the atoms ended in different forms in HSE06 and r²SCAN, so part of their difference is one of structure.", "HSE06": -2.92, "HISS": -3.15, "r²SCAN": -2.61}, {"member": "2 H", "note": "At mid-gap HSE06 has the charge −1 when bare, and 0 with the passivant. Bare: In HSE06's charge +2 a neighbouring O has moved into the vacant site and left its own, which makes another defect. So a level between such a charge and another joins two different defects.", "HSE06": -5.58, "HISS": -5.93, "r²SCAN": -4.89}], "agreement": {"margin": 0.05, "all methods": {"on_each_member's_sign": {"agree": 2, "disagree": 0}, "on_each_pair's_order": {"agree": 1, "disagree": 0}}, "HISS against HSE06": {"on_each_member's_sign": {"agree": 2, "disagree": 0}, "on_each_pair's_order": {"agree": 1, "disagree": 0}, "mean_difference": -0.29, "mean_absolute_difference_as_percent_of_the_mean_size": 6.8, "mean_absolute_difference_in_changes_between_members_as_percent_of_their_mean_size": 4.5}, "r²SCAN against HSE06": {"on_each_member's_sign": {"agree": 2, "disagree": 0}, "on_each_pair's_order": {"agree": 1, "disagree": 0}, "mean_difference": 0.5, "mean_absolute_difference_as_percent_of_the_mean_size": 11.8, "mean_absolute_difference_in_changes_between_members_as_percent_of_their_mean_size": 14.3}}}, {"quantity": "the level +2/+1 with the passivant, in eV over the valence edge of ZnO", "methods_and_checks": ["Plane-wave PAW DFT, with waves that fade out about a cutoff of 510 eV and end at 561, the one k-point (¼, ¼, ¼) and 0.01 eV of Gaussian smearing. The meta-GGA r²SCAN and the screened hybrid HSE06 each relaxed all the atoms, at a fixed lattice. The learned potential PET-MAD proposed the forms. Each defect is in its lowest held charge, and a group such as OH is whole unless a note says otherwise. A layer's band edges are calculated apart, in the same functional on a k-mesh, and lined up by the potential at its inner atoms. They are the bulk material's, and lack a thin layer's confinement, though a monolayer's are those of the lone sheet. A crystal's have r²SCAN's shift from spin–orbit coupling, which nothing else has, and a glass's lie in the tails of its bands. Against 10 measured activation energies of H₂'s reaction with dangling bonds and of the H's loss, with zero-point terms, HSE06 was 0.35 eV off on average (16% of their size). That missed our marks, but beat predicting no change between like cases. The others' mean misses were: HISS 0.36 eV (17%), r²SCAN 0.39 eV (18%). At the Si and Ge of a channel, its barriers counted from H₂ in the gas were on average 0.33 eV too low (21%), and its energies to free an H atom 0.48 eV too high (18%). Some of the measured barriers count from H₂ dissolved in the oxide, which could move that first error by 0.1 eV (6%) either way. Those are all in Si, SiGe, SiC or SiO₂, and no other material's, passivant's or step's energy was checked. r²SCAN's anharmonic X–H stretches were on average 2.6% from 12 measured ones, some of them on free surfaces. That failed our check, as it did no better between like cases than predicting no change. Against 10 measured levels of dangling bonds at Si and SiC under SiO₂, HSE06 was 0.58 eV off on average (28% of the gap). That failed our check, as it did no better between like cases than predicting no change. On Si its +1/0 levels were on average 0.31 eV too low (28%), and its 0/−1 levels 0.13 eV too high (12%). On SiC those of a C adatom over a second-layer C, which may not be the measured centre, were 2.01 eV too high (62%). Against 46 measured levels of main-group defects in bulk crystals, placed in the middle of such stacks' channels, HSE06 gave a value for 43, and was 0.13 eV off on average (7% of the gap). That missed our marks, but beat predicting no change between like cases. Against 24 measured levels of transition metals placed likewise, HSE06 was 0.18 eV off on average (13% of the gap). That passed our check. Against 9 measured levels in insulators, which are less surely assigned, HSE06 gave a value for 7, and was 0.54 eV off on average (8% of the insulator's calculated gap), mostly too low. That missed our marks, but beat predicting no change between like cases. Against 36 measured valence offsets at insulators, HSE06 was 0.73 eV off on average (36% of their size), mostly too low. That missed our marks, but beat predicting no change between like cases. HSE06's isotropic hyperfine couplings were a median of 22% from 9 measured ones. That missed our marks, but beat predicting no change between like cases. For amorphous Al₂O₃ on ZnO(11-20), the HSE06 barrier for holes from ZnO into amorphous Al₂O₃, as a mean over its interfaces, is 0.93 eV (85%) under the median of 2 laboratories' measurements. On amorphous Al₂O₃ on ZnO(11-20): The disorder of so small a cell leaves a built-in field of about 0.7 V/nm in the film, in HSE06, which shifts its levels with depth."], "members": [{"member": "H", "note": "Bare: In HSE06's charge +2 a neighbouring O has moved into the vacant site and left its own, which makes another defect. So a level between such a charge and another joins two different defects. With the passivant: In HSE06's charge +3 a neighbouring O has moved into the vacant site and left its own, which makes another defect. So a level between such a charge and another joins two different defects. With the passivant: In charge 0 the atoms ended in different forms in HSE06 and r²SCAN, so part of their difference is one of structure.", "HSE06": 0.65, "HISS": 1.09, "TASK": -0.43, "r²SCAN": -0.28}, {"member": "2 H", "note": "In HSE06 these two charges are never the lowest together. Bare: In HSE06's charge +2 a neighbouring O has moved into the vacant site and left its own, which makes another defect. So a level between such a charge and another joins two different defects.", "HSE06": 1.31, "HISS": 1.83, "TASK": -0.02, "r²SCAN": 0.08}], "agreement": {"margin": 0.05, "HISS against HSE06": {"on_each_member's_sign": {"agree": 2, "disagree": 0}, "on_each_pair's_order": {"agree": 1, "disagree": 0}, "mean_difference": 0.48, "mean_absolute_difference_as_percent_of_the_mean_size": 49.0, "mean_absolute_difference_in_changes_between_members_as_percent_of_their_mean_size": 12.1}, "TASK against HSE06": {"on_each_member's_sign": {"agree": 0, "disagree": 1, "too_close_to_tell": 1}, "on_each_pair's_order": {"agree": 1, "disagree": 0}, "mean_difference": -1.21, "mean_absolute_difference_as_percent_of_the_mean_size": 123.0, "mean_absolute_difference_in_changes_between_members_as_percent_of_their_mean_size": 37.9}, "r²SCAN against HSE06": {"on_each_member's_sign": {"agree": 1, "disagree": 1}, "on_each_pair's_order": {"agree": 1, "disagree": 0}, "mean_difference": -1.08, "mean_absolute_difference_as_percent_of_the_mean_size": 110.2, "mean_absolute_difference_in_changes_between_members_as_percent_of_their_mean_size": 45.5}}}, {"quantity": "the level +1/0 with the passivant, in eV over the valence edge of ZnO", "methods_and_checks": ["Plane-wave PAW DFT, with waves that fade out about a cutoff of 510 eV and end at 561, the one k-point (¼, ¼, ¼) and 0.01 eV of Gaussian smearing. The meta-GGA r²SCAN and the screened hybrid HSE06 each relaxed all the atoms, at a fixed lattice. The learned potential PET-MAD proposed the forms. Each defect is in its lowest held charge, and a group such as OH is whole unless a note says otherwise. A layer's band edges are calculated apart, in the same functional on a k-mesh, and lined up by the potential at its inner atoms. They are the bulk material's, and lack a thin layer's confinement, though a monolayer's are those of the lone sheet. A crystal's have r²SCAN's shift from spin–orbit coupling, which nothing else has, and a glass's lie in the tails of its bands. Against 10 measured activation energies of H₂'s reaction with dangling bonds and of the H's loss, with zero-point terms, HSE06 was 0.35 eV off on average (16% of their size). That missed our marks, but beat predicting no change between like cases. The others' mean misses were: HISS 0.36 eV (17%), r²SCAN 0.39 eV (18%). At the Si and Ge of a channel, its barriers counted from H₂ in the gas were on average 0.33 eV too low (21%), and its energies to free an H atom 0.48 eV too high (18%). Some of the measured barriers count from H₂ dissolved in the oxide, which could move that first error by 0.1 eV (6%) either way. Those are all in Si, SiGe, SiC or SiO₂, and no other material's, passivant's or step's energy was checked. r²SCAN's anharmonic X–H stretches were on average 2.6% from 12 measured ones, some of them on free surfaces. That failed our check, as it did no better between like cases than predicting no change. Against 10 measured levels of dangling bonds at Si and SiC under SiO₂, HSE06 was 0.58 eV off on average (28% of the gap). That failed our check, as it did no better between like cases than predicting no change. On Si its +1/0 levels were on average 0.31 eV too low (28%), and its 0/−1 levels 0.13 eV too high (12%). On SiC those of a C adatom over a second-layer C, which may not be the measured centre, were 2.01 eV too high (62%). Against 46 measured levels of main-group defects in bulk crystals, placed in the middle of such stacks' channels, HSE06 gave a value for 43, and was 0.13 eV off on average (7% of the gap). That missed our marks, but beat predicting no change between like cases. Against 24 measured levels of transition metals placed likewise, HSE06 was 0.18 eV off on average (13% of the gap). That passed our check. Against 9 measured levels in insulators, which are less surely assigned, HSE06 gave a value for 7, and was 0.54 eV off on average (8% of the insulator's calculated gap), mostly too low. That missed our marks, but beat predicting no change between like cases. Against 36 measured valence offsets at insulators, HSE06 was 0.73 eV off on average (36% of their size), mostly too low. That missed our marks, but beat predicting no change between like cases. HSE06's isotropic hyperfine couplings were a median of 22% from 9 measured ones. That missed our marks, but beat predicting no change between like cases. For amorphous Al₂O₃ on ZnO(11-20), the HSE06 barrier for holes from ZnO into amorphous Al₂O₃, as a mean over its interfaces, is 0.93 eV (85%) under the median of 2 laboratories' measurements. On amorphous Al₂O₃ on ZnO(11-20): The disorder of so small a cell leaves a built-in field of about 0.7 V/nm in the film, in HSE06, which shifts its levels with depth."], "members": [{"member": "H", "note": "Bare: In HSE06's charge +2 a neighbouring O has moved into the vacant site and left its own, which makes another defect. So a level between such a charge and another joins two different defects. With the passivant: In HSE06's charge +3 a neighbouring O has moved into the vacant site and left its own, which makes another defect. So a level between such a charge and another joins two different defects. With the passivant: In charge 0 the atoms ended in different forms in HSE06 and r²SCAN, so part of their difference is one of structure.", "HSE06": 0.98, "HISS": 1.52, "TASK": -0.22, "r²SCAN": -0.29}, {"member": "2 H", "note": "In HSE06 these two charges are never the lowest together. Bare: In HSE06's charge +2 a neighbouring O has moved into the vacant site and left its own, which makes another defect. So a level between such a charge and another joins two different defects.", "HSE06": 0.4, "HISS": 0.66, "TASK": -0.57, "r²SCAN": -0.44}], "agreement": {"margin": 0.05, "HISS against HSE06": {"on_each_member's_sign": {"agree": 2, "disagree": 0}, "on_each_pair's_order": {"agree": 1, "disagree": 0}, "mean_difference": 0.4, "mean_absolute_difference_as_percent_of_the_mean_size": 58.0, "mean_absolute_difference_in_changes_between_members_as_percent_of_their_mean_size": 48.3}, "TASK against HSE06": {"on_each_member's_sign": {"agree": 0, "disagree": 2}, "on_each_pair's_order": {"agree": 1, "disagree": 0}, "mean_difference": -1.08, "mean_absolute_difference_as_percent_of_the_mean_size": 157.2, "mean_absolute_difference_in_changes_between_members_as_percent_of_their_mean_size": 39.7}, "r²SCAN against HSE06": {"on_each_member's_sign": {"agree": 0, "disagree": 2}, "on_each_pair's_order": {"agree": 1, "disagree": 0}, "mean_difference": -1.06, "mean_absolute_difference_as_percent_of_the_mean_size": 152.9, "mean_absolute_difference_in_changes_between_members_as_percent_of_their_mean_size": 74.1}}}]}